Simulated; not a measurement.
{"formula": "CaLa2Ir9", "space_group": "R-3m", "property": "plasma frequency and Fermi velocity", "method": {"name": "r²SCAN", "program": "The DFT code and BoltzTraP2 26.3.1", "known_error": "In our tests on 28 metals, its plasma frequencies missed the measured ones by 13% in the median and were mostly too high, most of all in the magnets Fe and FeSn, at 1.7 and 2.6 times the measured."}, "notes": ["BoltzTraP2 interpolated the bands from 663 irreducible k-points. The sums over the Fermi surface are at 300 K, without spin–orbit coupling. The plasma frequency is Drude's, unscreened. All electrons are taken to have one mean free path λ, which isn't calculated. Correlations that make electrons heavier are left out."], "values": {"plasma_frequency_eV": 3.16, "rms_fermi_velocity_1e5_m_per_s": 3.14, "resistivity_times_mean_free_path_1e-16_ohm_m2": 16.4, "lowest_plasma_frequency_eV": 2.96, "highest_plasma_frequency_eV": 3.25, "resistivity_times_mean_free_path_along_best_axis_1e-16_ohm_m2": 15.6, "resistivity_times_mean_free_path_along_worst_axis_1e-16_ohm_m2": 18.2}, "structure": {"cell": {"a": 5.355, "c": 26.535}, "sites": [["Ca", "3a", 0, 0, 0], ["La", "6c", 0, 0, 0.1381], ["Ir", "3b", 0, 0, 0.5], ["Ir", "6c", 0, 0, 0.3311], ["Ir", "18h", 0.1639, 0.8361, 0.4127]], "relaxed_in": "r²SCAN", "starting_structure": "a calculated one from the Alexandria database"}, "ground_state": {"method": "r²SCAN", "program": "dft", "energy_above_hull_meV_per_atom": 45, "magnetic_order": "none"}, "notes_on_the_results": {"notes": ["The plasma frequency is 3.25 eV in the ab plane and 2.96 along c, with a root mean square of 3.16. On their own k-mesh, these sums have 0.71 states per eV and atom at the Fermi level.", "The resistivity times λ is 15.6 × 10⁻¹⁶ Ω m² in the ab plane and 18.2 along c, with a harmonic mean of 16.4."]}, "run_times": {"this_property": ["r²SCAN single point with band energies (12 atoms, 242 k-points, bands at 48 k-points): 22 s on 4 vCPUs (AMD EPYC).", "r²SCAN single point with band energies, 6 runs (12 atoms, 242 k-points): from 16 s (bands at 320 k-points) to 53 s (bands at 290 k-points) on 16 vCPUs, summing to 2.9 min.", "BoltzTraP2, band interpolation and Boltzmann transport, 4 runs (12 atoms, 10 bands): from 3 s (48 irreducible k-points) to 5 s (663 irreducible k-points) on 4 vCPUs (Intel Xeon), summing to 15 s.", "Together these used 48 vCPU-minutes."]}}